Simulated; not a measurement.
{"fragment": "Al(N(CH3)2)Cl2", "formula": "AlC2H6NCl2", "face": "θ-CuAl₂(101)", "about": "Part of a network of reactions for the thermal atomic layer deposition of CuAl2 on itself. The slab was cut from the crystal at rev-vdW-DF2's lattice (a = 6.044, c = 4.870 Å), and is 6.3 Å thick, with its lowest 42% of atoms held and Al and Cu outermost. In rev-vdW-DF2 its surface energy is 20% above that of the lowest face that was tried, (001), at chemical potentials midway between those of the film's equilibria with its two neighbouring solids. In rev-vdW-DF2's tests of this slab with Cl, CO and an adatom, a finer k-mesh than the energies' moved an energy of adsorption by up to 0.03 eV (2.5%), a wider cell (where the site was the same) by 0.01 eV (1.1%), and more held layers by 0.11 eV (10.4%), where the percentages are of those energies' mean size. By rev-vdW-DF2's static energies this ending would take up more Al even at the film's Al-poor limit, so a lone fragment here binds to a face that would probably be partly covered. The film is taken to be this form of the crystal, though it may grow in another, or be amorphous.", "method": "Plane-wave PAW DFT. rev-vdW-DF2 made the structures and vibrations, from starts that learned potentials proposed, and r²SCAN+rVV10, optB88-vdW and RPBE are single points on those structures. optB88-vdW is close kin to rev-vdW-DF2, so their agreement shows little, and RPBE has no dispersion, so it binds large fragments too weakly. A star marks what is adsorbed. Each fragment is alone in its cell on a clean face, where a film that grows is crowded and rough. Energies are electronic, with no zero-point energy unless they say so. The slab is Al48Cu24, with its lowest 30 atoms held, in a cell of 1.41 nm² by 22.5 Å, with a dipole correction. Its k-mesh is 2×2 shifted for structures and 3×3 shifted for energies, which are extrapolated from a Gaussian smearing of 0.2 eV. Each energy had a search for lower electronic states. rev-vdW-DF2's also tested for a magnet, and the other methods have spin only where it found one. Free molecules and solids were relaxed in rev-vdW-DF2 too, in cells and meshes of their own, and each method has one cutoff for them and the slab. Atoms count as bonded within 1.22 times the sum of their covalent radii plus 0.1 Å, and hollows of different stacking aren't told apart. Wavenumbers are with the slab held still, so by the reduced mass the stretch of a bond to one of its atoms is too low, by up to about half where that atom is much the lighter.", "search": "The learned potential PET-MAD relaxed 112 starts, which were made by docking it at random sites. It then tried 96 changes to the lowest. Another learned potential relaxed 144 more starts. DFT relaxed 5 of the proposed structures.", "known_errors": ["Against 9 binding energies of H, O and small molecules on Ru, Rh and Ir, derived from measurements, the mean absolute error was 0.33 eV (29% of the mean size) in rev-vdW-DF2, 0.49 (43%) in r²SCAN+rVV10, 0.33 (29%) in optB88-vdW and 0.29 (25%) in RPBE. In rev-vdW-DF2, all of them were too strong. RPBE's error is mostly that of NH₃ and two alkanes, which it binds too weakly or not at all. In rev-vdW-DF2, 7 differences between them of over 0.2 eV (0.61 on average) were 25% off, and 100% had the right sign. So rev-vdW-DF2 missed our pass mark (0.2 eV and 25%, with differences under 50% off and 85% right in sign). Trends between faces are barely tested. No measured case had a halogen, a precursor or a large ligand, or was on Mo or a compound.", "In all 26 whole reactions that were checked against tabulated enthalpies (of metal halides, carbonyls and RuO₄), all four methods put the way from the gaseous precursor to the film too far uphill, by a mean 1.6 to 1.9 eV a molecule (47% to 57% of the mean size). Their spread doesn't show this error, and how it's shared among the steps is unknown.", "A random 75 early fragments were searched again, about three times as hard and from another seed. In rev-vdW-DF2 that found a state over 0.1 eV lower (3% of a mean formation energy) in 6 of them, by at most 0.8 eV. The larger ones among them had had about 50 to 65 starts on PET-MAD, where later ones have 112."], "first_starts_that_became_something_else_on_PET-MAD": {"Al(N(CH3)2)Cl* + Cl*": 6}, "adsorption_energy_eV": {"reaction": "Al(N(CH3)2)Cl2(g) → Al(N(CH3)2)Cl2*", "rev-vdW-DF2": -2.12, "r²SCAN+rVV10": -2.41, "optB88-vdW": -2.2, "RPBE": -0.95, "range": "1.46 eV, 76% of their mean size (0.29 eV without RPBE)", "signs": "agree"}, "formation_energy_eV": {"reaction": "Al(solid) + 2 CH4(g) + NH3(g) + 2 HCl(g) → Al(N(CH3)2)Cl2* + 3.5 H2(g)", "rev-vdW-DF2": -2.66, "r²SCAN+rVV10": -2.78, "optB88-vdW": -3.04, "RPBE": -0.93, "range": "2.11 eV, 90% of their mean size (0.38 eV without RPBE)", "signs": "agree"}, "desorption": {"about": "Whole, by detailed balance with an ideal gas, assuming that every collision sticks with no barrier, on 15 sites a nm². It may react sooner. The adsorbate's atoms vibrate harmonically on a rigid slab, with imaginary modes and those under 50 cm⁻¹ raised to that, which understates the entropy of what is loosely bound.", "°C": [200, 300, 400], "rev-vdW-DF2_zero_point_change_on_adsorbing_eV": 0.02, "free_energy_of_adsorption_at_10_Pa_eV": {"rev-vdW-DF2": [-0.74, -0.46, -0.19], "r²SCAN+rVV10": [-1.03, -0.75, -0.48], "optB88-vdW": [-0.82, -0.54, -0.27], "RPBE": [0.43, 0.71, 0.98]}, "log10_rate_constant_per_s": {"rev-vdW-DF2": [-4.0, -0.3, 2.3], "r²SCAN+rVV10": [-7.1, -2.8, 0.2], "optB88-vdW": [-4.9, -1.0, 1.7], "RPBE": [8.4, 10.0, 11.1], "range": [15.5, 12.8, 10.9], "range_without_RPBE": [3.1, 2.5, 2.1]}}, "in_rev-vdW-DF2": {"bonded": "Al to 1 Al and 1 Cu; N to 1 Al", "bonds_to_the_slab_Å": {"Al1–Cu(s)": [2.41], "Al1–Al(s)": [2.86], "N6–Al(s)": [1.97]}, "own_bonds_Å": {"Al1–N6": 2.0, "C2–N6": 1.49, "N6–C7": 1.49, "Al1–Cl11": 2.15, "Al1–Cl12": 2.16}, "bader_charge_e": -0.28, "bader_charges_e": {"Al1": 2.22, "C2": 0.28, "N6": -1.51, "C7": 0.28, "Cl11": -0.82, "Cl12": -0.82}, "work_function_eV": {"clean": 4.6, "with_it": 4.83}, "d_band_centre_of_the_bonded_atoms_when_clean_eV": -3.3, "largest_move_of_a_slab_atom_Å": 0.13, "wavenumbers_cm-1": "12 49 56 66 88 121 149 175 193 211 248 253 272 317 412 471 486 499 872 1010 1075 1086 1139 1206 1389 1413 1417 1434 1435 1451 2904 2906 2975 2978 2998 3015", "poses_and_their_eV_above_it_on_the_structures_mesh": [["Al to 1 Al and 1 Cu; N to 1 Al", 0.0], ["Al to 1 Al and 1 Cu; N to 1 Al; Cl to 1 Al", 0.1], ["Al to 2 Al and 1 Cu; N to 1 Al; Cl to 1 Al", 0.24]], "structure_Å": "Al1 0.00 0.00 1.98; C2 2.73 -0.96 2.41; H3 3.50 -1.73 2.22; H4 2.69 -0.75 3.49; H5 3.03 -0.04 1.89; N6 1.41 -1.42 1.92; C7 1.05 -2.69 2.60; H8 0.09 -3.07 2.24; H9 1.83 -3.45 2.41; H10 0.97 -2.53 3.69; Cl11 0.75 1.64 3.15; Cl12 -1.79 -0.89 2.80; Cu(s) -0.26 0.33 -0.39; Al(s) 1.34 -1.51 -0.05"}, "run_times": ["a search for a fragment's poses with the learned potential PET-MAD (84 atoms): 935 s on 16 vCPUs (Intel Xeon).", "relaxations with a learned potential, and not DFT (84 atoms): 13 s on one shared H100.", "rev-vdW-DF2 relaxation of a slab, 6 runs (72 to 84 atoms): 53 to 372 s each on 16 vCPUs (AMD EPYC, Intel Xeon).", "rev-vdW-DF2 single point on a slab, with a search for lower electronic states, 4 runs (72 to 84 atoms): 18 to 629 s each on 16 vCPUs (AMD EPYC, Intel Xeon).", "r²SCAN+rVV10 single point on a slab, with a search for lower electronic states, 2 runs (72 to 84 atoms): 152 to 347 s each on 16 vCPUs (Intel Xeon).", "optB88-vdW single point on a slab, with a search for lower electronic states, 2 runs (72 to 84 atoms): 28 to 44 s each on 16 vCPUs (AMD EPYC).", "RPBE single point on a slab, with a search for lower electronic states, 2 runs (72 to 84 atoms): 21 to 137 s each on 16 vCPUs (AMD EPYC, Intel Xeon).", "rev-vdW-DF2 force constants of an adsorbate by finite differences in the DFT code, 2 runs (84 atoms): 389 to 1,745 s each on 16 vCPUs (AMD EPYC, Intel Xeon)."]}